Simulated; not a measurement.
{"formula": "C17H11CoN3O4", "space_group": "Pc", "property": "surface energy and band edges", "of": {"face": "(1 1 -1)", "terminations": ["H (out of CH2), with half a plane of C2H2 at 0.52 Å, CH (out of CH3) at 0.76 Å, CH at 0.94 Å, C3H (out of C5O2H2) at 1.58 Å, C2NH (out of C2ONH) at 1.92 Å, OH at 2.51 Å, CNH (out of CN2H) at 2.64 Å, Co2CH at 3.06 Å, half a plane of C at 3.28 Å, CH at 3.41 Å, H (out of CH) at 3.60 Å, C2N2 at 3.74 Å, CH (out of CH2) at 4.10 Å, N at 4.39 Å, C4O (out of C4OH) at 4.70 Å and O2H at 4.95 Å beneath it as cut", "H (out of C4OH), with H (out of CH2) at 0.52 Å, C (out of CH) at 0.97 Å, half a plane of C at 1.26 Å, N (out of CN2H) at 1.87 Å, C at 2.53 Å, O (out of C2ONH) at 2.70 Å, C2O2H (out of C5O2H2) at 3.09 Å, C at 3.46 Å, 2 H (out of CH3) at 3.78 Å, half a plane of C2H2 at 4.03 Å, C at 4.31 Å, H at 4.40 Å, CH (out of CH2) at 4.49 Å and C at 4.70 Å beneath it as cut"]}, "method": {"name": "r²SCAN+rVV10 on a slab", "program": "dft"}, "notes": ["The cut isn't flat, but goes round some atoms.", "The cut breaks 1.6 Co–O (1.99 Å) and 0.8 Co–N (2.12 Å) bonds per nm², for the two new faces together.", "The slab's two sides differ, so its energy and stress are their means, and any pair of numbers is in the order of the terminations.", "The slab is bare and stoichiometric. A learned potential (PET-OMat) chose its cut.", "The remaining notes are on the crystal's structure and ground state.", "Without a U, the gap in r²SCAN+rVV10 of a compound with moments on an open d shell can be several times too narrow.", "r²SCAN+rVV10 can choose the wrong magnetic order, or give one to a crystal that really has none."], "caution": "Some of these results are doubtful; see the notes after them.", "values": {"mean_surface_energy_J_per_m2": null, "ionisation_energy_eV": null, "electron_affinity_eV": null}, "structure": {"cell": {"a": 7.526, "b": 9.268, "c": 12.096, "beta": 122.24}, "sites": [["Co", "2a", 0.0005, 0.2481, 0.0012], ["C", "2a", 0.0241, 0.298, 0.4646], ["C", "2a", 0.1416, 0.0843, 0.2544], ["C", "2a", 0.1525, 0.2457, 0.5907], ["C", "2a", 0.1774, 0.4849, 0.6693], ["C", "2a", 0.1762, 0.0945, 0.9166], ["C", "2a", 0.2308, 0.3405, 0.6955], ["C", "2a", 0.2717, 0.006, 0.8585], ["C", "2a", 0.4134, 0.1521, 0.2307], ["C", "2a", 0.4827, 0.0184, 0.8978], ["C", "2a", 0.5532, 0.0632, 0.3322], ["C", "2a", 0.6069, 0.3438, 0.5846], ["C", "2a", 0.625, 0.4927, 0.5825], ["C", "2a", 0.637, 0.1073, 0.0136], ["C", "2a", 0.7109, 0.2733, 0.7045], ["C", "2a", 0.746, 0.4336, 0.1997], ["C", "2a", 0.8453, 0.4885, 0.816], ["C", "2a", 0.9781, 0.4449, 0.4458], ["O", "2a", 0.0284, 0.042, 0.9245], ["O", "2a", 0.2393, 0.2222, 0.9528], ["O", "2a", 0.6602, 0.0773, 0.1203], ["O", "2a", 0.735, 0.2044, 0.9924], ["N", "2a", 0.0555, 0.4634, 0.048], ["N", "2a", 0.2089, 0.1608, 0.1894], ["N", "2a", 0.8269, 0.344, 0.8171], ["H", "2a", -0.024, 0.0917, 0.2197], ["H", "2a", 0.1898, 0.1317, 0.6052], ["H", "2a", 0.2329, 0.4361, 0.2472], ["H", "2a", 0.3293, 0.3038, 0.7955], ["H", "2a", 0.4632, 0.2146, 0.1766], ["H", "2a", 0.5145, 0.2816, 0.4957], ["H", "2a", 0.5482, 0.4469, -0.0082], ["H", "2a", 0.7145, 0.0556, 0.3581], ["H", "2a", 0.7023, 0.1569, 0.7106], ["H", "2a", 0.7623, 0.3176, 0.1985], ["H", "2a", 0.9624, 0.2242, 0.3829]], "relaxed_in": "r²SCAN+rVV10", "starting_structure": "a measured one from the Crystallography Open Database", "slab": {"atoms": 216, "thickness_A": 17.5, "surface_cell": {"a": 10.29, "b": 11.94, "gamma": 86.2}}}, "ground_state": {"method": "r²SCAN+rVV10", "program": "dft", "energy_above_hull_meV_per_atom": 212, "magnetic_order": "ferromagnetic", "kind_of_order_is_decided_in_this_method": false}, "notes_on_the_results": {"notes": ["As cut, the slab has an electric field inside, from a polar cut or from charge that passes between its sides, and it wasn't relaxed. Another termination of this face needn't have one. Such a field tilts a slab's levels, and makes its energy depend on its thickness. So its figures are unreliable, and none is given as a value.", "The remaining notes are on the crystal's structure and ground state.", "The magnetic order is undecided, since the lowest states are too close to rank with confidence. The spins lie 7.5 Å or more apart and hardly couple, so they would be paramagnetic at all but the lowest temperatures."], "on_the_method": {"known_error": "None applies, since it gives no value."}}, "run_times": {"this_property": ["The learned potential PET-OMat, first guess at the structure, which DFT may not use (72 atoms): 39 s on 4 vCPUs (AMD EPYC).", "The learned potential PET-OMat, screening and relaxations of candidate slabs, 9 runs: from 8 s (at most 96 atoms) to 7.7 min (at most 200 atoms, 6 faces) on 16 vCPUs, summing to 34 min.", "r²SCAN+rVV10 single point, 15 runs (spin-polarised): from 38 s (72 atoms, 3×3×3 k-mesh) to 13 min (216 atoms, 30 k-points, cell with vacuum) on 16 vCPUs, summing to 65 min.", "r²SCAN+rVV10 single point, 3 runs (216 atoms, spin-polarised, cell with vacuum): from 12 min to 15 min (both of those: 30 k-points) on 32 vCPUs, summing to 40 min.", "r²SCAN+rVV10 single point with band energies (72 atoms, 12 k-points, bands at 1 k-point, spin-polarised): 24 s on 16 vCPUs (AMD EPYC).", "HSE06 single point with band energies (72 atoms, 12 k-points, bands at 2 k-points, spin-polarised): 90 s on 32 vCPUs (AMD EPYC).", "Together these used 49 vCPU-hours.", "These runs were for 6 cuts of its faces together."]}}